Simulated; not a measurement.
{"formula": "Mo2C", "space_group": "Pbcn", "property": "core-level binding energy in X-ray photoemission", "of": {"line": "C 1s"}, "method": {"name": "HSE06 without the valence electrons' spin–orbit coupling, with a core electron lifted to the Fermi level on one atom in a supercell of 48 atoms, and the valence electrons relaxed (ΔSCF)", "program": "dft", "known_error": "In our tests without moments, this calculation in HSE06 missed 25 measured lines of B to Ti by 0.45 eV on average, mostly on the low side."}, "notes": ["The energies are the calculation's own, with no measured line to set their scale. In the supercell, the DFT code's search for a lower state of the electrons was off. Satellites, vibrations and surfaces are left out."], "structure": {"cell": {"a": 4.721, "b": 6.053, "c": 5.211}, "sites": [["Mo", "8d", 0.2456, 0.1223, 0.0797], ["C", "4c", 0, 0.3778, 0.25]], "relaxed_in": "r²SCAN", "starting_structure": "a calculated one from the Materials Project"}, "values": {"binding_energy_from_the_fermi_level_eV": 283.13, "counted_from": "the Fermi level"}, "ground_state": {"method": "r²SCAN", "program": "dft", "energy_above_hull_meV_per_atom": 0, "magnetic_order": "none"}, "notes_on_the_results": {"notes": ["The same calculation in plain r²SCAN gives 283.29 eV. Part of that difference is the core's own, and alike in all of the element's crystals."]}, "run_times": {"this_property": ["HSE06 single point (12 atoms, 180 k-points): 1.7 min on 16 vCPUs (AMD EPYC).", "HSE06 ΔSCF core-level binding energy from a ground state and a spin-polarised core-hole run (48 atoms, 45 k-points): 5.4 h on 32 vCPUs (Intel Xeon).", "r²SCAN single point (12 atoms, 180 k-points): 10 s on 4 vCPUs (AMD EPYC).", "r²SCAN ΔSCF core-level binding energy from a ground state and a spin-polarised core-hole run (48 atoms, 45 k-points): 2.8 min on 16 vCPUs (AMD EPYC).", "Together these used 174 vCPU-hours."]}}